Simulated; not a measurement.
{"formula": "CsTlCdCl6", "space_group": "P312", "property": "effective masses", "method": {"name": "r²SCAN+rVV10 without spin–orbit coupling or phonons, as the bare bands' conductivity masses, averaged over each edge's carriers at 300 K", "program": "The DFT code and BoltzTraP2 26.3.1", "known_error": "We have no test on bands as narrow as its holes', whose masses depend strongly on the functional, and whose real carriers often hop as small polarons, while in our tests the electrons' masses of 12 semiconductors were 8% off HSE06's."}, "notes": ["A carrier's mass is the harmonic mean over directions.", "The distance to the next band is the least at one k-point, among the states within 0.1 eV of the edge.", "A density-of-states mass gives the effective density of states at 300 K, and can lie under the conductivity mass where a band isn't parabolic.", "Spin–orbit coupling on its heavy atoms can change the masses markedly.", "Coordinates of k are in the reciprocal axes of the conventional cell.", "The remaining notes are on the crystal's structure and ground state.", "The gap of a halide in r²SCAN+rVV10 is typically 25 to 35% too narrow, by our tests."], "values": {"electron_mass_mₑ": 1.5, "electron_masses_by_direction_mₑ": {"in the ab plane": 1.6, "along c": 1.5}, "electron_density_of_states_mass_mₑ": 1.3, "effective_density_of_conduction_states_at_300_K_per_cm3": 3.8e+19, "conduction_bottom_at": "Γ", "distance_to_the_next_conduction_band_eV": 2.42, "hole_mass_mₑ": 10, "hole_masses_by_direction_mₑ": {"in the ab plane": 7.2, "along c": 44}, "hole_density_of_states_mass_mₑ": 19, "effective_density_of_valence_states_at_300_K_per_cm3": 2.1e+21, "valence_top_at": "near k = (0, 0, 0.25)", "distance_to_the_next_valence_band_eV": 0.0}, "structure": {"cell": {"a": 6.744, "c": 7.731}, "sites": [["Cs", "1a", 0, 0, 0], ["Tl", "1d", "1/3", "2/3", 0.5], ["Cd", "1f", "2/3", "1/3", 0.5], ["Cl", "6l", 0.0026, 0.3705, 0.3049]], "relaxed_in": "r²SCAN+rVV10", "starting_structure": "a calculated one from the Alexandria database"}, "ground_state": {"method": "r²SCAN+rVV10", "program": "dft", "energy_above_hull_meV_per_atom": 34, "magnetic_order": "none"}, "run_times": {"this_property": ["r²SCAN+rVV10 single point with band energies, 3 runs (9 atoms, 48 k-points): from 15 s (bands at 1 k-point) to 22 s (bands at 29 k-points) on 4 vCPUs (Intel Xeon), summing to 58 s.", "r²SCAN+rVV10 single point with band energies, 3 runs (9 atoms, 48 k-points): from 6 s (bands at 170 k-points) to 20 s (bands at 320 k-points) on 16 vCPUs, summing to 39 s.", "BoltzTraP2, band interpolation and Boltzmann transport (9 atoms, 7 bands, 200 irreducible k-points): 4 s on 4 vCPUs (AMD EPYC).", "Together these used 15 vCPU-minutes."]}}